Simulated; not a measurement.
{"material": "Cu₆Sn₅ with Ni on 1 of 12 Cu sites and Ga on 3 of 10 Sn sites", "family": "alloyed compounds of solder joints and wire bonds", "design": {"compound": "Cu6Sn5", "pad_additive": "Ni", "pad_percent": 10, "solder_additive": "Ga", "solder_percent": 30}, "formula": "Cu11NiSn7Ga3", "started_from": "a measured structure of the plain compound (Larsson et al., Acta Crystallographica B, 1994; Crystallography Open Database 2101211)", "space_group_of_that_start": "C2/c", "method": "r²SCAN, at 0 K, with the cell and atoms relaxed and without spin–orbit coupling", "check_against_measurements": {"summary": "For plain compounds the change of volume passed its check against diffraction, where differences between two missed by 1.6 percentage points (root mean square, 106 crystals), or 2.1 for those of Fe and Co (19). So did an additive's effect on it in alloys without Fe or Co, missing by 0.8 in 10 series. The heat was compared with calorimetry on 52 crystals, and on 11 additions, whose effects it missed by 3.7 kJ for each mole of atoms, against a bar of 2.5, and the energy above rivals is unchecked.", "properties": {"change of volume": {"bar": "missed, with an error in an additive's effect of 1.01 percentage points in alloys with Fe or Co, the only ones that missed, against a bar of 1 and 1.7 for predicting no change", "least_change_taken_as_resolved": "2.2 percentage points"}, "heat of reaction": {"bar": "missed, with an error in a change of 11 kJ for each mole of atoms, against a bar of 8 and 27 for predicting no change", "least_change_taken_as_resolved": "11.1 kJ/mol of atoms"}}}, "warnings": "The compound is in the lowest of the ordered structures that were tried, which isn't always the one that is known, and it may form only when hot or under pressure. Most measured compounds of Cu, Ni, Fe and Co give out more heat than is calculated, so a positive heat needn't mean that one doesn't form. The rivals are the elements and a list of binary compounds, calculated in the same way, with no solid solutions or ternary compounds. Phonons aren't tested.", "volume_change_on_forming_from_the_solid_elements_percent": -6.09, "heat_of_formation_kJ_per_mole_of_atoms": -7.31, "energy_above_its_rivals_kJ_per_mole_of_atoms": 3.07, "rivals_lowest_mixture_by_shares_of_the_atoms": {"Cu": 0.028, "Cu9Ga4": 0.222, "CuSn": 0.636, "Ni2Ga3": 0.114}, "largest_move_of_an_atom_on_relaxing_angstrom": 0.2, "largest_strain_of_the_cells_shape_percent": 1.3, "passes_the_test_of_stability": true, "test_of_stability": "On relaxing, no atom moves by over 0.6 Å and the cell's shape strains by at most 12%. The crystal also lies at most 5 kJ for each mole of atoms above its rivals, or, if the compound without additives already lies above its own rivals, at most 5 kJ more than that.", "volume_cubic_angstrom_per_atom": 16.514, "density_g_per_cm3": 8.217, "structure_before_relaxing": {"cell_angstrom": [[6.4588, 0.0, 0.0], [2.5361, 5.9401, 0.0], [1.2285, 0.8113, 9.4987]], "symbols": ["Cu", "Cu", "Cu", "Ni", "Cu", "Cu", "Cu", "Cu", "Cu", "Cu", "Cu", "Cu", "Sn", "Sn", "Ga", "Ga", "Ga", "Sn", "Sn", "Sn", "Sn", "Sn"], "fractional_positions": [[0.0, 0.0, 0.0], [0.0, 0.0, 0.5], [0.1667, 0.8333, 0.25], [0.8333, 0.1667, 0.75], [0.3862, 0.4138, 0.2], [0.6138, 0.5862, 0.8], [0.5862, 0.6138, 0.3], [0.4138, 0.3862, 0.7], [0.811, 0.7972, 0.8917], [0.189, 0.2028, 0.1083], [0.2028, 0.189, 0.6083], [0.7972, 0.811, 0.3917], [0.8057, 0.1943, 0.25], [0.1943, 0.8057, 0.75], [0.2389, 0.5445, 0.4666], [0.7611, 0.4555, 0.5334], [0.4555, 0.7611, 0.0334], [0.5445, 0.2389, 0.9666], [0.9551, 0.6217, 0.1442], [0.0449, 0.3783, 0.8558], [0.3783, 0.0449, 0.3558], [0.6217, 0.9551, 0.6442]]}, "structure_after_relaxing": {"cell_angstrom": [[6.4884, 0.0149, 0.0404], [2.5614, 5.9534, 0.0585], [1.2957, 0.8837, 9.429]], "symbols": ["Cu", "Cu", "Cu", "Ni", "Cu", "Cu", "Cu", "Cu", "Cu", "Cu", "Cu", "Cu", "Sn", "Sn", "Ga", "Ga", "Ga", "Sn", "Sn", "Sn", "Sn", "Sn"], "fractional_positions": [[0.00818, -0.01031, 0.00105], [0.00279, -0.00023, 0.49824], [0.17242, 0.82831, 0.24876], [0.83611, 0.17061, 0.74352], [0.38035, 0.42482, 0.19847], [0.60993, 0.5887, 0.80327], [0.57437, 0.60899, 0.31895], [0.42267, 0.39666, 0.68225], [0.79354, 0.80364, 0.90138], [0.20141, 0.18814, 0.1022], [0.18937, 0.21392, 0.59666], [0.81548, 0.78352, 0.403], [0.80471, 0.19335, 0.25333], [0.18926, 0.81142, 0.74883], [0.22253, 0.56009, 0.4651], [0.77755, 0.44008, 0.53811], [0.44301, 0.76871, 0.03352], [0.55884, 0.23175, 0.96343], [0.93957, 0.62093, 0.14939], [0.05062, 0.37151, 0.84898], [0.37806, 0.05063, 0.35609], [0.62923, 0.95476, 0.64546]]}, "additives_sites": "One ordered arrangement, the lowest that the learned potential PET-MAD found on relaxing candidates. It also gave the starting volume.", "run_times": ["search of arrangements with the learned potential PET-MAD (22 atoms): 44 s on 16 vCPUs (Intel Xeon).", "r²SCAN relaxation of the cell, 2 runs (22 atoms): 561 to 1,948 s each on 16 vCPUs (AMD EPYC, Intel Xeon).", "r²SCAN bands in the DFT code (22 atoms): 257 s on 16 vCPUs (Intel Xeon)."]}